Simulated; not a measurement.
{"formula": "Ag2MnSbS4", "space_group": "Pmn2_1", "property": "Bader charges", "method": {"name": "r²SCAN, with Bader's analysis of the density", "program": "our DFT code", "known_error": "In our tests on over 100 crystals, our DFT code's and VASP's mean charges of an element differed by 0.01 e in the median, and by about 0.3 e at most, in perchlorates, where our DFT code's match a calculation with all the electrons."}, "notes": ["A Bader charge is not an oxidation state: in a salt it's usually smaller, and in an alloy it also counts how the atoms share the space.", "Our own script averages the atoms' charges, and gives any maximum of the density on a bond between two like atoms of a non-metal or metalloid to those atoms.", "Electrons between the atoms, as in an electride, count as an atom's unless the density has a maximum there.", "The values leave out spin–orbit coupling.", "The remaining notes are on the crystal's structure and ground state.", "r²SCAN can give a metal moments that are too large, or that the real one lacks, and can choose the wrong order."], "caution": "The crystal's structure or ground state is in some doubt; see the notes after the results.", "structure": {"cell": {"a": 8.427, "b": 6.883, "c": 6.562}, "sites": [["Ag", "4b", 0.248, 0.1822, 0], ["Mn", "2a", 0, 0.3381, 0.4958], ["Sb", "2a", 0, 0.6991, 0.0091], ["S", "2a", 0, 0.3619, 0.1301], ["S", "2a", 0, 0.6568, 0.636], ["S", "4b", 0.2224, 0.1718, 0.614]], "relaxed_in": "r²SCAN", "starting_structure": "a calculated one from the Alexandria database"}, "values": {"mean_charges_e": {"Ag": 0.44, "Mn": 1.22, "Sb": 1.34, "S": -0.86}, "mean_basin_volumes_Å3": {"Ag": 22.2, "Mn": 13.7, "Sb": 23.4, "S": 27.2}}, "ground_state": {"method": "r²SCAN", "program": "our DFT code", "energy_above_hull_meV_per_atom": 83, "magnetic_order": "ferromagnetic"}, "notes_on_the_results": {"notes": ["The remaining notes are on the crystal's structure and ground state.", "The ground state's bands, in r²SCAN, touch or overlap only slightly, and that functional can close a real gap."]}, "run_times": {"this_property": ["Our DFT code, r²SCAN single point with Bader charges (16 atoms, 240 k-points, spin-polarised): 64 s on 16 vCPUs (AMD EPYC)."]}}